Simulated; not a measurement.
{"formula": "ZnInGaO4", "space_group": "R3m", "property": "point defect", "of": {"defect": "interstitial Ag"}, "method": {"name": "DD-RSH-CAM supercell at one k-point, with the atoms relaxed from where r²SCAN left them after a search in PBEsol, and corrected for its size, with r²SCAN's changes of energy in a larger supercell of 175 atoms", "program": "VASP 6.6.1, with our DFT code for the band gap and the permittivities, and pydefect 0.10.1 for the correction", "known_error": "Only four levels of V to Ni in semiconductors were checked, which were 0.5 eV from measured ones on average and up to 1.2; those tests had no larger supercell, no relaxation in the hybrid and no 4d or 5d guest. This method failed a later check on impurities of many sorts, though it would have passed without the cases in Ge. It missed 6 of 24 measured levels, and we allowed at most a fifth. With each missed one put at a band edge, it was off by 19% of the gap on average, and a guess of mid-gap by 28%. That leaves out 82 more, which it hadn't settled or hadn't been run for. Of the 17 in hosts other than Ge it missed 3, and was off by 14%, against that guess's 25%."}, "notes": ["Charges from +3 to −1 were calculated, in a supercell of 63 atoms whose images lie 9.9 Å apart. There, at one mean-value k-point, away from Γ, VASP relaxed 34 defect structures with PBEsol, and then, with r²SCAN, the best at each charge that the defect held. A relaxation stops, often at its first step in the second functional, once it is predicted to gain under 4 meV more in the first or 8 meV in the second, and that gain is counted. One that runs out of steps may have up to 50 meV left. The size correction (after Kumagai and Oba) uses a static permittivity of 9.4 to 13.0 by axis.", "Where Ag has a partly filled d or f shell, its levels are less sure, since its starting structures and spins come from semilocal functionals, and a hybrid too can misplace such a shell.", "No charge more positive than +3 was calculated, though it may reach one, so a level may be missing. Each charge's spin was chosen at a k-point that splits degenerate levels, and in PBEsol unless another came close there, so a higher one may be the true one. Only its likeliest places were calculated, so a lower one may have been missed. Only the nearest neighbours are listed, so longer bonds may be left out.", "The remaining notes are on the crystal's structure and ground state.", "The gap of an oxide of Zn, Cd, In or tetravalent Sn in r²SCAN is often half the real one."], "caution": "Some of these results are doubtful; see the notes after them.", "structure": {"cell": {"a": 3.311, "c": 25.764}, "sites": [["Zn", "3a", 0, 0, 0], ["In", "3a", 0, 0, 0.2157], ["Ga", "3a", 0, 0, 0.4316], ["O", "3a", 0, 0, 0.0977], ["O", "3a", 0, 0, 0.3553], ["O", "3a", 0, 0, 0.5074], ["O", "3a", 0, 0, 0.9235]], "relaxed_in": "r²SCAN", "starting_structure": "a calculated one from the Materials Project"}, "values": {"host_band_gap_eV": 4.47, "stable_charges": [3, 2, 1, 0], "further_charges_may_be_stable": true, "transition_levels": [{"charges": "+3/+2", "above_valence_band_eV": 0.96, "below_conduction_band_eV": 3.51}, {"charges": "+2/+1", "above_valence_band_eV": 1.44, "below_conduction_band_eV": 3.03}, {"charges": "+1/0", "above_valence_band_eV": 4.44, "below_conduction_band_eV": 0.03, "kind": "shallow donor"}], "capture_of_a_carrier": {"charge_before": 2, "captures": "electron", "zero_phonon_line_eV": 3.03, "relaxation_energy_eV": 1.14, "mean_phonon_energy_meV": 63, "huang_rhys_factor": 18.2, "classical_barrier_to_nonradiative_capture_eV": 0.79, "emission_peak_if_radiative_eV": 1.9, "emission_width_at_300_K_eV": 0.69}}, "ground_state": {"method": "r²SCAN", "program": "our DFT code", "energy_above_hull_meV_per_atom": 22, "magnetic_order": "none"}, "notes_on_the_results": {"notes": ["VASP then relaxed the perfect cell and four of the defect's structures in DD-RSH-CAM, on the same lattice. The perfect cell's atoms moved by up to 0.02 Å, which gained 0.05 eV, and the defect's structures were given the same moves beforehand. The valence-band top is the perfect cell's highest level, moved by r²SCAN's step from its k-point to the true top. The gap of 4.47 eV is DD-RSH-CAM's by our DFT code on r²SCAN's structure, plus the 0.05 eV by which relaxing widened it at the cell's k-point. DD-RSH-CAM's share of exact exchange falls from 100% at short range to 24% at long range, which is the inverse of the crystal's electronic permittivity, and is half way between at 0.3 Å.", "With r²SCAN, VASP also relaxed the states that are stable or nearly so in a larger supercell, of 175 atoms whose images lie 12.8 Å apart, and corrected them likewise. That changed their energies by −0.37 eV at +3, −0.18 eV at +2 and −0.11 eV at +1. DD-RSH-CAM wasn't run in that cell, and its energies at those charges are given the same changes. A still larger cell might move a level by up to as much again, either way.", "As the Fermi level rises through the gap, the defect's charge goes from +3 to +2, then +1, then 0. (+3/+2) lies 0.96 eV above the valence-band top and 3.51 eV below the conduction-band bottom. (+2/+1) lies 1.44 eV above the valence-band top and 3.03 eV below the conduction-band bottom. (+1/0) is shallow: no deeper state of its electron was found, and a hydrogen-like model with a calculated band mass of 0.23 free-electron masses binds it by roughly 0.029 eV. No negative state was found to be stable in the gap.", "Counting from the valence-band top, the study from r²SCAN's energies, in HSE06's gap of 3.0 eV, has (+3/+2) at 0.41 eV; (+2/+1) at 0.90 eV; (+1/0) shallow, about 0.029 eV from the conduction-band bottom by a hydrogen-like model. That puts (+3/+2) 2.60 eV and (+2/+1) 2.11 eV below HSE06's conduction-band bottom.", "At a charge of +1, it has 6 O at 2.22 to 2.51 Å and 3 Zn at 2.42 Å. At a charge of +2, with one unpaired electron and 71% of the atoms' spin on one Ag and two O, it has 6 O at 2.10 to 2.45 Å and 3 Zn at 2.42 Å. At a charge of +3, with two unpaired electrons and 38% of the atoms' spin on one Ag and one O, it has 6 O at 2.13 to 2.25 Å and 3 Zn at 2.43 Å.", "In DD-RSH-CAM some of the charge is in a band at a charge of 0, so that state is left out.", "The defect's own relaxation in DD-RSH-CAM gained 0.13 eV at +3, 0.08 eV at +2 and 0.03 eV at +1.", "At a charge of +2 the defect can capture an electron from the conduction-band bottom, which frees 3.03 eV. The atoms then move, by 2.6 amu^½ Å in mass-weighted distance, and give 1.14 eV to phonons, so the emission peaks at 1.90 eV. Of that relaxation, 0.31 eV is the correction for the cell's size, mostly for the ions' polarisation beyond it. The motion and its forces are only those within the cell. By the forces that set off that motion, the phonons' mean energy is 63 meV, and so the Huang–Rhys factor is 18. That makes the band 0.63 eV wide at half its height in the cold, and 0.69 eV at 300 K. The two states' parabolas cross 0.79 eV up, which is the classical barrier to capture without light. Any error in DD-RSH-CAM's gap passes into these energies. Stiff modes rule the phonons' mean energy, so the Huang–Rhys factor is a lower bound. This isn't the light of a transition within Ag's own d or f shells, which wasn't calculated. This hybrid's light wasn't checked against measurement.", "These further numbers aren't settled. A state at a charge of 0 isn't counted, since some of the charge is in a band. If it is counted, then by DD-RSH-CAM's own states, at +3, +2, +1 and 0, (+1/0) lies 0.26 eV inside the conduction band. The energy of so spread an electron depends on the cell. At its one k-point, the perfect crystal's lowest empty level lies 0.99 eV above the conduction-band bottom, and the electron gains up to 0.48 eV by exchange with itself.", "A shallow level's depth isn't the hybrid's own, since the model takes its mass and permittivity from the study in r²SCAN. In our tests on nine oxides of Zn, Cd or main-group metals, DD-RSH-CAM's gap was always wider than the measured one, by 0.7 eV on average. So this gap may be too wide, and levels may lie nearer one edge or both than is given.", "The functionals r²SCAN, HSE06 and DD-RSH-CAM agree that this defect can turn positive (a donor level), and that it is stable at a charge of +3, +2, +1 and 0. A level counts here however deep it is, and needn't dope the crystal. Further charges may be stable in DD-RSH-CAM. Of the levels that can be compared, (+3/+2) differs most: r²SCAN, HSE06 and DD-RSH-CAM put it 14%, 3% and 21% of the way up their gaps, and differ by 18% of the gap. These results aren't independent: each hybrid starts from r²SCAN's structures and spins and tries no other charge, and r²SCAN takes HSE06's band edges.", "Across a series of dopants between the atoms in this crystal, r²SCAN, HSE06 and DD-RSH-CAM agree on the trend of the levels that all three give as values. Among 9 dopants, 10 pairs of those levels have the same charges and lie at least 5% of the gap apart in some functional, and all three put 10 of these pairs in the same order. That leaves out any level that one of them doesn't settle, on which they may agree less. On whether a dopant can turn positive, negative, both or neither anywhere in the gap, they agree for 8 of the 9 whose stable charges all three give."]}, "run_times": {"this_property": ["Our DFT code, r²SCAN DFPT permittivity and Born charges with their ground state (7 atoms, 256 k-points, further k-points of its own for the field's response): 12 s on 16 vCPUs (AMD EPYC).", "Our DFT code, RPA@r²SCAN dielectric matrix at one q-point with its ground state (7 atoms, 16 k-points, 732 empty bands, 150 eV screening cutoff): 9 s on 4 vCPUs (AMD EPYC).", "Our DFT code, DD-RSH-CAM single point (7 atoms, 121 k-points): 15 s on 16 vCPUs (AMD EPYC).", "Our DFT code, DD-RSH-CAM's screened stand-in single point with band energies (7 atoms, 121 k-points, bands at 3 k-points): 36 s on 16 vCPUs (AMD EPYC).", "Our DFT code, r²SCAN single point (7 atoms, 121 k-points): 4 s on 4 vCPUs (AMD EPYC).", "Our DFT code, HSE06 single point with band energies (7 atoms, 121 k-points, bands at 3 k-points): 31 s on 16 vCPUs (AMD EPYC).", "Our DFT code, r²SCAN single point with band energies (7 atoms, 432 k-points, bands at 4 k-points): 5 s on 4 vCPUs (AMD EPYC).", "Our DFT code, r²SCAN DFPT Γ-point phonons, permittivity and Born charges with their ground state (7 atoms, 256 k-points, further k-points of its own for the field's response): 15 s on 16 vCPUs (AMD EPYC).", "pydefect, finite-size charge corrections, 44 runs: 2 to 4 s each on 4 vCPUs, summing to 2.2 min.", "Its runs, timed or not, include those on the perfect crystal, and the semilocal search for the defect's structures."]}}